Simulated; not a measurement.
{"property": "core-level binding energies and their shifts (XPS)", "surface": "bare Ir(111)", "species": "Hhfac (hexafluoroacetylacetone (enol)), adsorbed whole. 3 of its C are each bonded to 1 Ir of the surface; 2 of its O are each bonded to 1 Ir of the surface.", "series": ["Core levels after adsorption of the β-diketones on bare Ir(111), changing the end groups", "Core levels after adsorption of Hhfac on the close-packed faces of bare metals, changing the metal"], "slab": "The slab was cut from the bulk crystal, with 4 atomic layers. The lowest 2 are held at the bulk's places. Here its cell has 64 Ir, 2 O, 5 C, 6 F and 2 H in all, on 1.02 nm², which makes 0.98 of the added species per nm².", "definition": "A binding energy is the energy that takes one electron out of that atom's core shell, with the other electrons relaxed and the nuclei held, as in the main line of an X-ray photoelectron spectrum (XPS). It counts from the Fermi level. For a shift from a gas, the clean face's work function is added. A shift is this line less the other, so that a positive one is a higher binding energy. Its initial-state part is the change in the depth of the shell's Kohn–Sham level without a hole, and its final-state part is the rest, which is negative where the hole is better screened. Satellites, multiplets and vibrations are left out.", "method": "Plane-wave PAW DFT in VASP 6.6.1, in r²SCAN, RPBE and PBEsol, all on that one structure, with a cutoff of 450 eV, real-space projectors, Gaussian smearing of 0.15 eV, a shifted 3×3 mesh, and the Coulomb kernel cut off across the vacuum. The PAW files are Ir, O, C, F and H. Each energy is the difference of two self-consistent total energies, with and without the hole (ΔSCF). The hole is spherical and has no spin, and the rest of the core is frozen. The runs have no spin. The electron goes to the Fermi level. Our own classical correction, for a charge and its mirror image with the calculated dipole, takes out the repulsion of the hole's periodic images. Charges are Bader's, from critic2, and count the hole's own. They're only a rough guide to a shift, since a hole makes its atom's basin swell, and the border between two atoms of one element moves easily. So a species' gain of Bader electrons overstates what the hole draws from the slab, most of all where its atom is bonded to the surface. A bond here is a distance within about 0.4 Å of the sum of two covalent radii.", "scale": "The calculation gives only differences, so each functional is made to match one measured line of each element, which no shift depends on: O 1s at 539.9 eV in H2O gas (as given by Ozaki et al., 2016); C 1s at 290.84 eV in CH4 gas (as given by Wang and Chong, 2025); F 1s at 694.31 eV in HF gas (as given by Beach, 1985); Ir 4f7/2 at 60.8 eV from the Fermi level in iridium (as given by the X-Ray Data Booklet).", "known_errors": "Our lab check was on faces of metals, clean and with atoms or small molecules. r²SCAN missed 19 measured shifts of the substrate's own top atoms by 0.07 eV on average, or 20% of their mean size (RPBE by 0.06 eV and PBEsol by 0.06 eV), and by 0.1 at most, and had the right sign in 15 of the 15 of 0.2 eV or more. It missed 34 binding energies by 0.20 eV on average, or 0.05% (RPBE by 0.26 eV and PBEsol by 0.27 eV), and by 0.7 at most. In a change of those from one species or surface to another it missed by 0.29 eV, or 23% of the changes' mean size. That met our own marks. It had no case like this one, with such a species on this sort of substrate, so these values' errors may be larger. On the molecules by which we chose the PAW files, r²SCAN's shifts differed on average from those of all-electron PySCF, whose whole core relaxes, by 0.03 eV for O (2%; 8 molecules; 0.05 eV in the final-state part alone), 0.05 eV for C (1%; 10 molecules; 0.03 eV in the final-state part alone) and 0.03 eV for F (3%; 8 molecules; 0.01 eV in the final-state part alone). No all-electron calculation has tested the frozen core of Ir. In tests on Al, Cu or Ru, a line moved by 0.02 eV on average and 0.07 at most with the holes twice as far apart, at the same coverage (6 holes, in PBEsol); by 0.01 eV on average and 0.02 at most with a finer k-mesh (6 holes, in PBEsol); by 0.04 eV on average and 0.14 at most with a cutoff of 600 eV and exact projectors (6 holes, in r²SCAN). At the top of a tall species the holes' distance moved one by 0.11 eV. No thicker slab of a metal was tested. No shift of a surface species from a free molecule was checked against measurements, and such a one also has the error of the face's vacuum level. The lines are for this coverage, and include the field of the species in the other cells. In three PBEsol tests outside metals, a quarter of the coverage moved a line by 0.14 to 0.37 eV, or 14 to 27% of the species' change to the vacuum level. A line also depends on its structure: bonds 0.02 Å shorter moved one molecule's Hf 4f by 0.22 eV.", "substrate": {"about": "Its own lines are of a hole in a supercell of 64 atoms of the bulk crystal, at the slab's calculated lattice. The scales' crystals have lattices of their own, so even a pure metal's line can differ a little from the one that sets its scale.", "binding_energy_eV": {"Ir 4f7/2": {"r²SCAN": 60.81, "RPBE": 60.81, "PBEsol": 60.81}}, "clean_face's_work_function_eV": {"r²SCAN": 5.56, "RPBE": 5.35, "PBEsol": 5.64}, "work_function_with_the_species_in_r²SCAN_eV": 5.69}, "lines": [{"line": "O 1s", "atom": "O1", "which_is": "O in Hhfac, bonded to C, and to Ir of the surface", "atoms_like_it_with_itself": 1, "bond_lengths_ang": {"C": [1.39], "surface Ir": [2.04]}, "hydrogen_bonds": ["accepted from O, 1.66 Å from the H"], "height_over_the_clean_face's_outermost_heavy_atom_ang": 2.0, "binding_energy_eV": {"r²SCAN": 530.38, "RPBE": 530.45, "PBEsol": 530.63}, "shifts": [{"from": "free Hhfac's O bonded to C", "eV": {"RPBE": -2.9, "PBEsol": -2.67}, "initial-state_part_in_r²SCAN_eV": 0.14, "final-state_part_in_r²SCAN_eV": -3.1}], "in_r²SCAN": {"bader_charge_without_and_with_the_hole_e": [-1.04, -0.69], "species'_gain_of_bader_electrons_with_the_hole": 0.73, "correction_for_the_hole's_images_already_included_eV": -0.01}}, {"line": "C 1s", "atom": "C2", "which_is": "C in Hhfac, bonded to O and 2 C, and to Ir of the surface", "atoms_like_it_with_itself": 1, "bond_lengths_ang": {"O": [1.39], "C": [1.49, 1.53], "surface Ir": [2.15]}, "height_over_the_clean_face's_outermost_heavy_atom_ang": 2.0, "binding_energy_eV": {"r²SCAN": 285.35, "RPBE": 285.38, "PBEsol": 285.52}, "shifts": [{"from": "free Hhfac's C bonded to O and 2 C (the one at 294.47 eV in r²SCAN, 1.23, 1.43 and 1.54 Å from its heavy neighbours)", "eV": {"r²SCAN": -3.55, "RPBE": -3.37, "PBEsol": -3.19}, "initial-state_part_in_r²SCAN_eV": -0.42, "final-state_part_in_r²SCAN_eV": -3.13}], "in_r²SCAN": {"bader_charge_without_and_with_the_hole_e": [0.54, -0.45], "species'_gain_of_bader_electrons_with_the_hole": 0.87, "correction_for_the_hole's_images_already_included_eV": -0.01}}, {"line": "C 1s", "atom": "C3", "which_is": "C in Hhfac, bonded to O and 2 C, and to Ir of the surface", "atoms_like_it_with_itself": 1, "bond_lengths_ang": {"O": [1.4], "C": [1.44, 1.52], "surface Ir": [2.12]}, "height_over_the_clean_face's_outermost_heavy_atom_ang": 2.2, "binding_energy_eV": {"r²SCAN": 286.0, "RPBE": 285.98, "PBEsol": 286.11}, "shifts": [{"from": "free Hhfac's C bonded to O and 2 C (the one at 294.33 eV in r²SCAN, 1.31, 1.36 and 1.52 Å from its heavy neighbours)", "eV": {"r²SCAN": -2.76, "RPBE": -2.67, "PBEsol": -2.51}, "initial-state_part_in_r²SCAN_eV": 0.13, "final-state_part_in_r²SCAN_eV": -2.89}], "in_r²SCAN": {"bader_charge_without_and_with_the_hole_e": [0.46, -0.52], "species'_gain_of_bader_electrons_with_the_hole": 0.85, "correction_for_the_hole's_images_already_included_eV": -0.01}}, {"line": "F 1s", "atom": "F4", "which_is": "F in Hhfac, bonded to C", "atoms_like_it_with_itself": 6, "bond_lengths_ang": {"C": [1.34]}, "height_over_the_clean_face's_outermost_heavy_atom_ang": 3.3, "binding_energy_eV": {"r²SCAN": 686.89, "RPBE": 686.87, "PBEsol": 686.87}, "shifts": [{"from": "free Hhfac's F bonded to C (the mean of 6 such atoms, at 694.49 eV in r²SCAN, which lie from 694.41 to 694.63)", "eV": {"r²SCAN": -2.03, "RPBE": -2.04, "PBEsol": -1.94}, "initial-state_part_in_r²SCAN_eV": -0.18, "final-state_part_in_r²SCAN_eV": -1.85}], "in_r²SCAN": {"bader_charge_without_and_with_the_hole_e": [-0.67, 0.05], "species'_gain_of_bader_electrons_with_the_hole": 0.5, "range_of_the_like_atoms'_initial-state_shifts_from_this_one_eV": [-0.16, 0.47], "correction_for_the_hole's_images_already_included_eV": -0.13}}, {"line": "O 1s", "atom": "O5", "which_is": "O in Hhfac, bonded to H and C, and to Ir of the surface", "atoms_like_it_with_itself": 1, "bond_lengths_ang": {"H": [1.0], "C": [1.4], "surface Ir": [2.43]}, "hydrogen_bonds": ["donated to O, 1.66 Å from the H"], "height_over_the_clean_face's_outermost_heavy_atom_ang": 2.3, "binding_energy_eV": {"r²SCAN": 532.17, "RPBE": 532.17, "PBEsol": 532.23}, "shifts": [{"from": "free Hhfac's O bonded to H and C", "eV": {"r²SCAN": -2.7, "RPBE": -2.7, "PBEsol": -2.52}, "initial-state_part_in_r²SCAN_eV": 0.19, "final-state_part_in_r²SCAN_eV": -2.89}], "in_r²SCAN": {"bader_charge_without_and_with_the_hole_e": [-1.16, -0.77], "species'_gain_of_bader_electrons_with_the_hole": 0.66, "correction_for_the_hole's_images_already_included_eV": -0.02}}, {"line": "C 1s", "atom": "C6", "which_is": "C in Hhfac, bonded to H and 2 C, and to Ir of the surface", "atoms_like_it_with_itself": 1, "bond_lengths_ang": {"H": [1.09], "C": [1.44, 1.49], "surface Ir": [2.16]}, "height_over_the_clean_face's_outermost_heavy_atom_ang": 2.2, "binding_energy_eV": {"r²SCAN": 284.35, "RPBE": 284.38, "PBEsol": 284.49}, "shifts": [{"from": "free Hhfac's C bonded to H and 2 C", "eV": {"r²SCAN": -1.87, "RPBE": -1.84, "PBEsol": -1.68}, "initial-state_part_in_r²SCAN_eV": 1.12, "final-state_part_in_r²SCAN_eV": -2.99}], "in_r²SCAN": {"bader_charge_without_and_with_the_hole_e": [-0.06, -1.11], "species'_gain_of_bader_electrons_with_the_hole": 0.86, "correction_for_the_hole's_images_already_included_eV": -0.01}}, {"line": "C 1s", "atom": "C7", "which_is": "C in Hhfac, bonded to 3 F and C", "atoms_like_it_with_itself": 1, "bond_lengths_ang": {"F": [1.34, 1.34, 1.35], "C": [1.53]}, "height_over_the_clean_face's_outermost_heavy_atom_ang": 3.2, "binding_energy_eV": {"r²SCAN": 290.92, "RPBE": 290.73, "PBEsol": 290.77}, "shifts": [{"from": "free Hhfac's C bonded to 3 F and C (the one at 298.76 eV in r²SCAN, 1.32, 1.34, 1.35 and 1.54 Å from its heavy neighbours)", "eV": {"r²SCAN": -2.27, "RPBE": -2.24, "PBEsol": -2.13}, "initial-state_part_in_r²SCAN_eV": -0.12, "final-state_part_in_r²SCAN_eV": -2.15}], "in_r²SCAN": {"bader_charge_without_and_with_the_hole_e": [1.85, 0.86], "species'_gain_of_bader_electrons_with_the_hole": 0.65, "correction_for_the_hole's_images_already_included_eV": -0.08}}, {"line": "C 1s", "atom": "C8", "which_is": "C in Hhfac, bonded to 3 F and C", "atoms_like_it_with_itself": 1, "bond_lengths_ang": {"F": [1.34, 1.34, 1.35], "C": [1.52]}, "height_over_the_clean_face's_outermost_heavy_atom_ang": 3.1, "binding_energy_eV": {"r²SCAN": 291.45, "RPBE": 291.21, "PBEsol": 291.24}, "shifts": [{"from": "free Hhfac's C bonded to 3 F and C (the one at 299.11 eV in r²SCAN, 1.34, 1.34, 1.34 and 1.52 Å from its heavy neighbours)", "eV": {"r²SCAN": -2.1, "RPBE": -2.12, "PBEsol": -2.01}, "initial-state_part_in_r²SCAN_eV": 0.08, "final-state_part_in_r²SCAN_eV": -2.18}], "in_r²SCAN": {"bader_charge_without_and_with_the_hole_e": [1.86, 0.84], "species'_gain_of_bader_electrons_with_the_hole": 0.62, "correction_for_the_hole's_images_already_included_eV": -0.07}}, {"line": "Ir 4f7/2", "atom": "Ir9", "which_is": "surface Ir bonded to 9 Ir, and to 2 C of the species", "atoms_like_it_with_itself": 1, "bond_lengths_ang": {"Ir": "2.66 to 2.88", "species C": [2.12, 2.16]}, "height_over_the_clean_face's_outermost_heavy_atom_ang": 0.2, "binding_energy_eV": {"r²SCAN": 60.74, "RPBE": 60.73, "PBEsol": 60.72}, "shifts": [{"from": "the substrate's own line", "eV": {"r²SCAN": -0.07, "RPBE": -0.08, "PBEsol": -0.09}, "initial-state_part_in_r²SCAN_eV": -0.31, "final-state_part_in_r²SCAN_eV": 0.24}], "in_r²SCAN": {"bader_charge_without_and_with_the_hole_e": [0.05, -0.11], "correction_for_the_hole's_images_already_included_eV": 0.0}}, {"line": "Ir 4f7/2", "atom": "Ir10", "which_is": "surface Ir bonded to 9 Ir, and to O of the species", "atoms_like_it_with_itself": 2, "bond_lengths_ang": {"Ir": "2.66 to 2.78", "species O": [2.43]}, "height_over_the_clean_face's_outermost_heavy_atom_ang": 0.0, "binding_energy_eV": {"r²SCAN": 60.45, "RPBE": 60.44, "PBEsol": 60.47}, "shifts": [{"from": "the substrate's own line", "eV": {"r²SCAN": -0.36, "RPBE": -0.37, "PBEsol": -0.34}, "initial-state_part_in_r²SCAN_eV": -0.34, "final-state_part_in_r²SCAN_eV": -0.02}], "in_r²SCAN": {"bader_charge_without_and_with_the_hole_e": [0.07, -0.09], "range_of_the_like_atoms'_initial-state_shifts_from_this_one_eV": [0.0, 0.22], "correction_for_the_hole's_images_already_included_eV": 0.0}}, {"line": "Ir 4f7/2", "atom": "Ir11", "which_is": "surface Ir bonded to 9 Ir, and to C of the species", "atoms_like_it_with_itself": 1, "bond_lengths_ang": {"Ir": "2.69 to 2.80", "species C": [2.15]}, "height_over_the_clean_face's_outermost_heavy_atom_ang": 0.1, "binding_energy_eV": {"r²SCAN": 60.44, "RPBE": 60.45, "PBEsol": 60.46}, "shifts": [{"from": "the substrate's own line", "eV": {"r²SCAN": -0.37, "RPBE": -0.36, "PBEsol": -0.35}, "initial-state_part_in_r²SCAN_eV": -0.5, "final-state_part_in_r²SCAN_eV": 0.13}], "in_r²SCAN": {"bader_charge_without_and_with_the_hole_e": [0.03, -0.13], "correction_for_the_hole's_images_already_included_eV": 0.0}}], "agreement_of_the_functionals": {"shifts_whose_sign_they_agree_on": 10, "shifts_whose_sign_they_disagree_on": 0, "other_shifts_within_0.1_eV_of_zero_in_one_or_more": 1, "their_mean_span": "0.15 eV, or 8% of the shifts' mean size"}, "clean_face's_top_atoms'_binding_energies_in_r²SCAN_eV": ["Ir bonded to 9 Ir, 0.0 Å deep: 60.34", "Ir bonded to 12 Ir, 2.2 Å deep: 60.96"], "structure": {"about": "In Å, with z along the outward normal. The atoms with lines are numbered, and the rest of the species and the slab's nearest atoms follow.", "cell_ang": [[10.844, 0.0, 0.0], [-5.422, 9.391, 0.0], [0.0, 0.0, 21.0]], "atoms": ["O1 0.00 0.00 0.00", "C2 -0.31 -1.36 0.06", "C3 2.25 -1.64 0.22", "F4 -1.63 -2.90 1.29", "O5 2.52 -0.26 0.34", "C6 0.92 -2.18 0.17", "C7 -1.30 -1.60 1.19", "C8 3.26 -2.38 1.08", "Ir9 1.83 -2.13 -1.80", "Ir10 3.12 0.29 -1.95", "Ir11 -0.97 -2.03 -1.87", "F 3.14 -3.72 0.96", "F 3.07 -2.07 2.36", "F 4.53 -2.06 0.78", "F -0.75 -1.24 2.37", "F -2.42 -0.89 1.04", "H 0.80 -3.18 0.57", "H 1.61 0.15 0.38", "Ir 0.34 0.33 -1.98", "Ir 4.43 1.05 -4.13", "Ir 3.13 -4.45 -2.01", "Ir 1.74 1.04 -4.13", "Ir -3.65 -2.07 -2.00", "Ir 5.82 0.29 -2.00", "Ir 3.10 -1.30 -4.15", "Ir 4.52 -2.08 -2.01", "Ir 4.47 2.64 -1.99", "Ir 1.77 2.66 -2.00", "Ir -2.31 -4.40 -1.99", "Ir -2.37 0.31 -2.02", "Ir 0.39 -4.44 -2.01", "Ir -2.29 -1.29 -4.16", "Ir 0.41 -1.29 -4.14", "Ir 1.76 -3.62 -4.16", "Ir -0.94 -3.62 -4.16", "Ir 4.46 -6.73 -2.01"]}, "run_times": ["the ground state of a slab in VASP, in PBEsol and then RPBE and then r²SCAN (79 atoms): 3,950 s on 16 vCPUs (AMD EPYC).", "a core hole of a slab in VASP, in PBEsol and then RPBE and then r²SCAN, 11 runs (79 atoms): 1,517 to 2,845 s each on 16 vCPUs (AMD EPYC, Intel Xeon)."]}